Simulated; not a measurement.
{"step": "Rh(acac)(cod)* → Rh(acac)* + cod*", "abbreviations": {"acac": "acetylacetonate, C5H7O2", "cod": "1,5-cyclooctadiene, C8H12"}, "face": "Rh(211)", "about": "Part of a network of reactions for the thermal atomic layer deposition of Rh on itself. The slab was cut from the crystal at rev-vdW-DF2's lattice (a = 3.811 Å), and is 8.4 Å thick, with its lowest 50% of atoms held. It has (111) terraces three atoms wide, between (100) steps. In rev-vdW-DF2's tests of this slab with Cl, CO and an adatom, a finer k-mesh than the energies' moved an energy of adsorption by up to 0.02 eV (1.3%), a wider cell (where the site was the same) by 0.006 eV (0.4%), and more held layers by 0.03 eV (1.7%), where the percentages are of those energies' mean size. The clean slab has no moment in rev-vdW-DF2, but r²SCAN+rVV10 has a magnetic state that is 2 meV an atom lower, which isn't used.", "method": "Plane-wave PAW DFT in our DFT code. rev-vdW-DF2 made the structures and vibrations, from starts that learned potentials proposed, and r²SCAN+rVV10, optB88-vdW and RPBE are single points on those structures. optB88-vdW is close kin to rev-vdW-DF2, so their agreement shows little, and RPBE has no dispersion, so it binds large fragments too weakly. A star marks what is adsorbed. Each fragment is alone in its cell on a clean face, where a film that grows is crowded and rough. Energies are electronic, with no zero-point energy unless they say so. The slab is Rh120, with its lowest 60 atoms held, in a cell of 1.78 nm² by 27.5 Å, with a dipole correction. Its k-mesh is 2×2 shifted for structures and 2×2 shifted for energies, which are extrapolated from a Gaussian smearing of 0.2 eV. Each energy had a search for lower electronic states. rev-vdW-DF2's also tested for a magnet, and the other methods have spin only where it found one. Wavenumbers are with the slab held still, so by the reduced mass the stretch of a bond to one of its atoms is too low, by up to about half where that atom is much the lighter. Reactants and products are each at their lowest found, and apart, from runs that aren't among those timed here. For a metal complex that any cycle doses, a whole silane, H2, O2, O3 and N2O, that is only among the forms in which it lands from the gas. Free molecules and solids were relaxed in rev-vdW-DF2 too, in cells and meshes of their own, and each method has one cutoff for them and the slab. Atoms count as bonded within 1.22 times the sum of their covalent radii plus 0.1 Å, and hollows of different stacking aren't told apart.", "search": "The learned potential PET-MAD began 64 scans, and refined the lowest. Another learned potential climbed from 32 copies of the lowest tops. A second search began from a low pose of Rh(acac)(cod)* that DFT had relaxed. DFT tried 3 of the lowest paths, and a lower one may exist. Moves between sites and conformers are taken to be faster than the step. One calculator jumped between all these structures, which is the likely cause of any warning on its trajectory's energy.", "known_errors": ["Against 15 barriers of small molecules on Ru, Rh, Ir and NiAl, derived from measurements (three are those of functionals that match molecular beams, one of them RPBE), the mean absolute error was 0.41 eV (46% of the mean size) in rev-vdW-DF2, 0.50 (55%) in r²SCAN+rVV10, 0.35 (39%) in optB88-vdW and 0.16 (18%) in RPBE. On average rev-vdW-DF2 put the 7 from the gas 0.56 eV (77%) too low, the 5 splittings on the surface 0.29 eV (31%) too low and the 3 recombinations 0.28 eV (22%) too high. In rev-vdW-DF2, 29 differences between them of over 0.2 eV (0.87 on average) were 58% off, and 86% had the right sign. So rev-vdW-DF2 missed our pass mark (0.2 eV and 25%, with differences under 50% off and 85% right in sign). RPBE met it. Trends between faces are barely tested. No measured case had a halogen, a precursor or a large ligand, or was on Mo or a silicide.", "In all 26 whole reactions that were checked against tabulated enthalpies (of metal halides, carbonyls and RuO₄), all four methods put the way from the gaseous precursor to the film too far uphill, by a mean 1.6 to 1.9 eV a molecule (47% to 57% of the mean size). Their spread doesn't show this error, and how it's shared among the steps is unknown.", "A random 162 steps were searched again on PET-MAD alone, about three times as hard and from another seed. In rev-vdW-DF2 its top was over 0.1 eV lower (about 14% of a typical barrier) in 24, and that much higher in 11. Only 10 of the lower ones were converged saddles that lead to the products, and those were at most 0.5 eV lower.", "As a test of the program alone, VASP made r²SCAN+rVV10 single points on the same structures for 1099 steps of smaller fragments without spin. Its barriers differed from our DFT code's by a mean 0.004 eV (0.6% of their mean size), and by at most 0.03."], "outcome": "The top is a saddle that was converged on DFT's forces, with a negative curvature along its mode. DFT relaxations from its two sides gave the structures before and after it. Those could stop at 0.05 eV/Å, so either may be a shelf and no true minimum. It's the highest point of a path of several stages, not all of which DFT followed.", "top_above_the_reactants_eV": {"rev-vdW-DF2": 0.58, "r²SCAN+rVV10": 0.65, "optB88-vdW": 0.45, "RPBE": 0.35, "range": "0.30 eV, 59% of their mean size (0.20 eV without RPBE)"}, "top_above_the_free_molecule_eV": {"rev-vdW-DF2": -2.93, "r²SCAN+rVV10": -3.6, "optB88-vdW": -3.0, "RPBE": 0.19, "range": "3.79 eV, 156% of their mean size (0.67 eV without RPBE)", "signs": "differ, but only by RPBE's"}, "reaction_energy_eV": {"rev-vdW-DF2": -0.59, "r²SCAN+rVV10": -0.56, "optB88-vdW": -0.63, "RPBE": -0.93, "range": "0.37 eV, 55% of their mean size (0.07 eV without RPBE)", "signs": "agree"}, "rates": {"about": "By transition-state theory, at kT/h over the highest in free energy of the top and the two sides, with no tunnelling, diffusion or count of equivalent paths. Where two fragments meet, a constant is per site, and is to be multiplied by both coverages. The adsorbate's atoms vibrate harmonically on a rigid slab, with imaginary modes and those under 50 cm⁻¹ raised to that, which understates the entropy of what is loosely bound.", "°C": [200, 300, 400], "forward": {"rev-vdW-DF2_zero_point_change_to_the_top_eV": -0.01, "rev-vdW-DF2_prefactor_over_the_top_at_300_°C_per_s": "2.6e+13", "log10_rate_constant_per_s": {"rev-vdW-DF2": [7.3, 8.4, 9.2], "r²SCAN+rVV10": [6.5, 7.8, 8.6], "optB88-vdW": [8.6, 9.5, 10.1], "RPBE": [9.7, 10.4, 10.9], "range": [3.2, 2.6, 2.3], "range_without_RPBE": [2.1, 1.7, 1.5]}}, "backward": {"rev-vdW-DF2_zero_point_change_to_the_top_eV": -0.06, "rev-vdW-DF2_prefactor_over_the_top_at_300_°C_per_s": "5.0e+12", "log10_rate_constant_per_s": {"rev-vdW-DF2": [0.8, 2.9, 4.4], "r²SCAN+rVV10": [0.4, 2.5, 4.1], "optB88-vdW": [1.7, 3.7, 5.0], "RPBE": [-0.4, 1.9, 3.6], "range": [2.1, 1.8, 1.4], "range_without_RPBE": [1.3, 1.2, 0.9]}}, "from_the_gas": {"about": "Of an ideal gas that is trapped at every collision, and then either leaves or takes this step, on 15 sites a nm².", "collisions_per_site_and_s_at_10_Pa": [4600.0, 4200.0, 3800.0], "log10_chance_per_collision": {"rev-vdW-DF2": [0.0, 0.0, 0.0], "r²SCAN+rVV10": [0.0, 0.0, 0.0], "optB88-vdW": [0.0, 0.0, 0.0], "RPBE": [-7.1, -6.8, -6.6], "range": [7.1, 6.8, 6.6], "range_without_RPBE": [0.0, 0.0, 0.0]}}}, "in_rev-vdW-DF2": {"apart": {"Rh(acac)(cod)*": "Rh to 5 Rh; C to 1 Rh (×4); O to 1 Rh (×2); H to 1 Rh", "Rh(acac)*": "Rh to 5 Rh; C to 1 Rh (×2); O to 1 Rh", "cod*": "C to 1 Rh (×4)"}, "along_the_path": {"before": {"eV_against_the_top_on_the_structures_mesh": -0.04, "parting_Rh1–C28_Å": 2.15, "bonded": "Rh to 4 Rh; C to 1 Rh (×5); O to 1 Rh"}, "top": {"eV_against_the_top_on_the_structures_mesh": 0.0, "parting_Rh1–C28_Å": 2.27, "bonded": "Rh to 4 Rh; C to 1 Rh (×5); O to 1 Rh"}, "after": {"eV_against_the_top_on_the_structures_mesh": -0.12, "parting_Rh1–C28_Å": 3.04, "bonded": "Rh to 4 Rh; C to 1 Rh (×7); O to 1 Rh"}}, "at_the_top": {"bonds_to_the_slab_Å": {"Rh1–Rh(s)": [2.48, 2.6, 2.67, 2.75], "C8–Rh(s)": [2.17], "C10–Rh(s)": [2.46], "O15–Rh(s)": [2.05], "C16–Rh(s)": [2.15], "C18–Rh(s)": [2.2], "C26–Rh(s)": [2.12]}, "own_bonds_Å": {"C2–C6": 1.51, "Rh1–O7": 2.12, "C6–O7": 1.28, "C6–C8": 1.44, "C8–C10": 1.45, "C10–C11": 1.51, "C10–O15": 1.3, "C16–C18": 1.42, "C18–C20": 1.52, "C20–C23": 1.54, "C23–C26": 1.52, "Rh1–C28": 2.27, "C26–C28": 1.44, "C28–C30": 1.52, "C16–C33": 1.51, "C30–C33": 1.54}, "bader_charge_e": -0.41, "bader_charges_e": {"Rh1": 0.28, "C2": -0.0, "C6": 0.79, "O7": -1.09, "C8": -0.12, "C10": 0.69, "C11": 0.01, "O15": -1.03, "C16": -0.1, "C18": -0.09, "C20": 0.06, "C23": 0.04, "C26": -0.1, "C28": -0.12, "C30": 0.05, "C33": 0.05}, "work_function_eV": {"clean": 5.14, "with_it": 4.3}, "d_band_centre_of_the_bonded_atoms_when_clean_eV": -1.72, "largest_move_of_a_slab_atom_Å": 0.22, "wavenumbers_cm-1": "71i 42 52 60 70 85 102 106 121 144 155 160 163 169 182 184 191 236 255 278 295 308 327 344 367 370 381 390 444 473 498 504 567 620 624 650 672 706 749 788 813 818 823 843 863 876 917 938 955 962 977 984 988 994 1006 1029 1113 1148 1158 1181 1183 1186 1195 1232 1247 1292 1298 1304 1326 1331 1333 1341 1341 1359 1367 1380 1393 1400 1404 1411 1413 1417 1421 1432 1445 1452 2789 2821 2832 2853 2876 2887 2899 2905 2914 2925 2942 2958 2958 2981 2984 2990 3019 3026 3032", "structure_Å": "Rh1 0.00 0.00 0.90; C2 2.68 -1.33 2.85; H3 3.65 -1.79 2.58; H4 2.59 -1.37 3.95; H5 1.87 -1.93 2.41; C6 2.58 0.11 2.41; O7 1.42 0.65 2.33; C8 3.81 0.85 2.24; H9 4.71 0.31 2.56; C10 3.98 2.28 2.12; C11 5.37 2.83 2.37; H12 5.54 2.86 3.47; H13 5.46 3.85 1.97; H14 6.14 2.19 1.91; O15 2.98 3.12 2.08; C16 -2.84 2.73 2.08; H17 -2.84 3.83 1.93; C18 -4.13 2.14 2.16; H19 -4.95 2.86 2.04; C20 -4.55 0.96 3.02; H21 -4.16 1.14 4.03; H22 -5.64 1.01 3.11; C23 -4.26 -0.50 2.62; H24 -4.53 -1.13 3.49; H25 -4.97 -0.79 1.83; C26 -2.88 -0.95 2.17; H27 -2.84 -2.06 2.16; C28 -1.61 -0.35 2.47; H29 -0.84 -1.12 2.65; C30 -1.46 0.88 3.35; H31 -2.18 0.81 4.18; H32 -0.46 0.82 3.80; C33 -1.54 2.28 2.72; H34 -0.72 2.40 1.99; H35 -1.32 3.01 3.52; Rh(s) -0.53 -0.18 -1.52; Rh(s) 1.32 1.57 -0.69; Rh(s) 1.86 -1.07 -0.67; Rh(s) -2.56 -0.58 0.10; Rh(s) 3.76 0.66 0.08; Rh(s) 3.19 3.35 0.05; Rh(s) -3.33 2.02 0.12"}}, "notes": ["Whatever has over nine atoms other than H is in a wider cell than the rest. Each energy is taken against its own cell's clean slab."], "run_times": ["a search for a fragment's poses with the learned potential PET-MAD (155 atoms): 2,779 s on 16 vCPUs (AMD EPYC).", "a search for a step's saddles with the learned potential PET-MAD, 2 runs (155 atoms): 5,646 to 8,237 s each on 16 vCPUs (AMD EPYC, Intel Xeon).", "rev-vdW-DF2 search for a saddle and its ends in our DFT code, with the learned potential PET-MAD choosing the steps, 3 runs (155 atoms): 1,978 to 11,541 s each on 16 vCPUs (AMD EPYC, Intel Xeon).", "rev-vdW-DF2 relaxation of a slab in our DFT code (120 atoms): 124 s on 16 vCPUs (AMD EPYC).", "rev-vdW-DF2 single point on a slab in our DFT code, with a search for lower electronic states, 3 runs (120 to 155 atoms): 92 to 717 s each on 16 vCPUs (AMD EPYC).", "r²SCAN+rVV10 single point on a slab in our DFT code, with a search for lower electronic states, 2 runs (120 to 155 atoms): 231 to 496 s each on 16 vCPUs (AMD EPYC, Intel Xeon).", "optB88-vdW single point on a slab in our DFT code, with a search for lower electronic states, 2 runs (120 to 155 atoms): 150 to 396 s each on 16 vCPUs (AMD EPYC, Intel Xeon).", "RPBE single point on a slab in our DFT code, with a search for lower electronic states, 2 runs (120 to 155 atoms): 76 to 85 s each on 16 vCPUs (AMD EPYC).", "searches for saddles and their ends with a learned potential, and not DFT (155 atoms): 41 s on one shared H100.", "rev-vdW-DF2 relaxation of a held top in our DFT code, with the learned potential PET-MAD choosing the steps (155 atoms): 434 s on 16 vCPUs (Intel Xeon).", "rev-vdW-DF2 force constants of an adsorbate by finite differences in our DFT code, 6 runs (155 atoms): 1,796 to 2,953 s each on 16 vCPUs (AMD EPYC, Intel Xeon)."]}